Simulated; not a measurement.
{"formula": "Sc5TiZn6", "space_group": "Cmmm", "property": "magnetic moments under pressure", "method": {"name": "r²SCAN, from cells of slightly less and more volume with the shape and atoms relaxed, at 0 K", "program": "dft", "known_error": "In our tests of r²SCAN on three strongly magnetic metals, the net moment's fall with pressure was within 12% of the measured one in two of them, but three times too small in YFe₂, and in 29 crystals whose d ln m/d ln V was 1 or more, another meta-GGA found no magnetic order in half, and typically differed by a factor of two in the rest."}, "notes": ["The remaining notes are on the crystal's structure and ground state.", "r²SCAN can give a metal moments that are too large, or that the real one lacks, and can choose the wrong order."], "structure": {"cell": {"a": 4.667, "b": 13.994, "c": 6.603}, "sites": [["Sc", "2a", 0, 0, 0], ["Sc", "4i", 0, 0.3307, 0], ["Sc", "4j", 0, 0.3376, 0.5], ["Ti", "2d", 0, 0, 0.5], ["Zn", "4l", 0, 0.5, 0.2478], ["Zn", "8n", 0, 0.1645, 0.2567]], "relaxed_in": "r²SCAN", "starting_structure": "a calculated one from the Alexandria database"}, "values": {"log_moment_slope_with_log_volume": 0.86, "hydrostatic_bulk_modulus_GPa": 85.0}, "ground_state": {"method": "r²SCAN", "program": "dft", "energy_above_hull_meV_per_atom": 15, "magnetic_order": "antiferromagnetic"}, "notes_on_the_results": {"notes": ["With 2% less and more volume (steps of 0.02 in ln V), and the shape and atoms relaxed, in the same magnetic order, the pressure changes by +1.77 and −1.63 GPa, which is a bulk modulus of 85.0 GPa. Each 1% of volume changes a by 0.34%, b by 0.33% and c by 0.33%.", "The integral of the spin density's size, which is 0.22 μB per atom, changes by −1.71% when squeezed and by +1.74% when stretched, so d ln m/d ln V is 0.86."]}, "run_times": {"this_property": ["r²SCAN relaxation in a fixed cell, 9 runs (24 atoms, 200 k-points, spin-polarised): from 27 s (1 step) to 3.0 min (3 steps) on 16 vCPUs, summing to 11 min."]}}